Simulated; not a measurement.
{"formula": "CaNiPuS3", "space_group": "Cmcm", "property": "orbital make-up of the electronic states", "method": {"name": "r²SCAN, with Löwdin's projections of the states", "program": "our DFT code", "known_error": "In our tests on 61 crystals, our DFT code and VASP agreed within 0.05 eV on a centre and 1 point on a share nine times in ten, but another choice of orbitals often changes a share by 10 to 60% of itself, and typically moves a centre by 0.1 eV, or by 0.3 for an early metal's d and 0.7 for a metal's p."}, "notes": ["Our DFT code projects the states on free atoms' orbitals, made orthogonal by Löwdin's method, and our own script averages over energy, so counts and shares are approximate.", "A shell's centre is the mean energy of the middle 80% of its filled states, over all its element's atoms, and its marks are the means around their 10% and 90% points. Its count includes its share of the bonds, so a formally empty shell has one too.", "Energies are from the Fermi level, and states are counted down to −12 eV, or −17 for Pu 6d and S 3p. A shell may have gaps between its marks, so its centre is a mean and needn't be a level. Weight in a distant band can pull a mark far out, and the centre too.", "In reality the 5f states of Pu are much changed by spin–orbit coupling and by correlation, which are left out, so their figures are only a rough guide.", "Densities of states are of both spins, and are converged to about 5%, except beside narrow peaks and in dips. Those at the Fermi level are averaged over about 0.1 eV, so beside a steep edge they take in its tail.", "The rest of the states lies in shells that aren't named, such as most elements' outer s, or in no orbital, as between the atoms. Most metals' empty p shells aren't projected on, so their neighbours' counts and shares take in part of that weight.", "The empty d shell of Ca is projected on for the shares, and not for the counts.", "The d shells of Ca and Pu are wide enough to take in part of the neighbours' states, so their weight in the filled states and at the Fermi level can be too high.", "The remaining notes are on the crystal's structure and ground state.", "A partly filled 5f shell has several states in r²SCAN, and a calculation can end in one that is up to 0.1 eV per atom above the lowest, with another gap and another ranking of the magnetic orders. In our tests, r²SCAN's volumes for metals with moments on plutonium ran from 6% too small to 10% too large.", "The ground state's moments on plutonium are the spins alone, without the orbital moments that spin–orbit coupling brings. The real moments on plutonium, and their order, may be quite different, and in many such metals they vanish.", "DFT can miss strong correlation in the 5f bands of plutonium, so the real states at the Fermi level may be quite different.", "Without a U, r²SCAN can turn an insulating sulfide or selenide with moments into a metal, as r²SCAN did GaV₄S₈ in our tests, though most such metals had no gap in HSE06 either.", "r²SCAN can give a metal moments that are too large, or that the real one lacks, and can choose the wrong order."], "caution": "The crystal's structure or ground state is in some doubt; see the notes after the results.", "structure": {"cell": {"a": 3.81, "b": 12.565, "c": 10.227}, "sites": [["Ca", "4c", 0, 0.2507, 0.25], ["Ni", "4c", 0, 0.5224, 0.25], ["Pu", "4a", 0, 0, 0], ["S", "4c", 0, 0.9197, 0.25], ["S", "8f", 0, 0.3581, 0.5829]], "relaxed_in": "r²SCAN", "starting_structure": "a calculated one from the Alexandria database"}, "values": {"filled_shells": {"Ni 3d": {"electrons_per_atom": 8.8, "centre_eV": -1.81, "lower_mark_eV": -4.1, "upper_mark_eV": -0.7}, "Pu 6d": {"electrons_per_atom": 2.5, "centre_eV": null, "lower_mark_eV": null, "upper_mark_eV": -1.2}, "Pu 5f": {"electrons_per_atom": 5.3, "centre_eV": -1.41, "lower_mark_eV": -2.9, "upper_mark_eV": -0.6}, "S 3p": {"electrons_per_atom": 4.7, "centre_eV": -3.94, "lower_mark_eV": -5.4, "upper_mark_eV": -1.8}}, "states_at_the_fermi_level_per_eV_per_atom": 0.57, "mean_states_per_eV_per_atom_in_ranges_from_the_fermi_level": {"−1.5 to 0 eV": 1.07, "−0.3 to 0 eV": 0.34, "0 to 0.3 eV": 0.63, "0 to 1.5 eV": 0.37}, "shares_at_the_fermi_level_percent": {"Pu 5f": 60, "Ni 3d": 27, "S 3p": 8, "Pu 6d": 2, "Ca 3d": 1, "the rest": 2}, "states_at_the_fermi_level_per_eV_per_atom_of_its_element": {"Ca 3d": 0.049, "Ni 3d": 0.92, "Pu 6d": 0.084, "Pu 5f": 2.06, "S 3p": 0.087}}, "ground_state": {"method": "r²SCAN", "program": "our DFT code", "energy_above_hull_meV_per_atom": 65, "magnetic_order": "ferrimagnetic", "kind_of_order_is_decided_in_this_method": false}, "notes_on_the_results": {"notes": ["Part of Pu 6d lies far down, among the s bands, which pull its lower mark down to −13.6 eV, and can pull its centre too, which comes out at −5.42 eV, so neither is given as a value.", "Within 1.5 eV of the Fermi level the density of states, per eV and atom and averaged over about 0.1 eV, is highest (2.25) at −1.40 eV. It stays above half of that from −1.98 to −0.93 eV, which reaches beyond those 1.5 eV. Within 1.5 eV of the Fermi level it is lowest (0.049) at +1.05 eV.", "The remaining notes are on the crystal's structure and ground state.", "The magnetic order is undecided, since the lowest states are too close to rank with confidence.", "Spin–orbit coupling takes the ground state's density of states at the Fermi level from 0.57 to 0.69 per eV per atom."]}, "run_times": {"this_property": ["Our DFT code, r²SCAN single point with density of states, 2 runs (12 atoms, 400 k-points, 2,268-point k-mesh for the density of states, spin-polarised): 2.2 to 3.5 min each on 16 vCPUs.", "Of these, the runs added for the analysis of the shells (methods run: r²SCAN) used 35 vCPU-minutes.", "Of these, the runs added for the analysis of the Fermi level (methods run: r²SCAN) used 56 vCPU-minutes.", "A calculation may also rest on runs that weren't added for it."]}}